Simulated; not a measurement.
{"molecule": "Si2Me6", "what": "How hexamethyldisilane ionises, takes up an electron and breaks into ions, in the gas", "formula": "C6H18Si2", "ligands": {"Me": "methyl", "SiMe3": "trimethylsilyl"}, "about": "Each species is calculated as one molecule in vacuum, in its lowest form found. Molecules are chosen to fill series, and some have never been made.", "series": ["The ions of disilanes, in the gas", "The ions of MMe3(SiMe3), in the gas", "The ions of Si(SiMe3)X3, in the gas", "The ions of SiMe3X, in the gas", "Ions by the loss of CH3 from disilanes, in the gas", "Ions by the loss of Me from MMe3(SiMe3), in the gas", "Ions by the loss of X from Si(SiMe3)X3, in the gas", "Ions by the loss of Me from SiMe3X, in the gas", "Ions by the loss of SiMe3 from MMe3(SiMe3), in the gas", "Ions by the loss of SiMe3 from Si(SiMe3)X3, in the gas", "Ions by the loss of X from SiMe3X, in the gas"], "method": {"program": "PySCF 2.15.1, with density fitting. Our own code converges most of its orbitals, by direct minimisation, moves the atoms, and does some of its sums in a faster order.", "structures": "Relaxed in ωB97X-D3(BJ) and def2-TZVP (def2-SVP on C and H past 12 atoms), with core potentials beyond Kr, and with diffuse s and p functions for an anion. Differences of its forces gave the harmonic vibrations. Hirshfeld's charges and spins rest on spherical, spin-restricted Hartree–Fock atoms in their ground configurations, with fractional fillings.", "search": "A neutral's shapes, conformers and spins were searched with the learned potential OrbMol-v2, and then with DFT. Each ion was relaxed in its likely spins, first in def2-SVP, from the neutral's structure, from forms that the potential proposed and, with up to 8 atoms, from stretched and bent ones. It's the lowest form that any start reached, even if its bonds changed. Other isomers weren't searched for, and may lie lower.", "energies": "Differences of single points on those structures, with all electrons and scalar relativity (X2C), in x2c-TZVPPall with diffuse s, p and d functions (on H, x2c-TZVPall with a diffuse s). Each electronic state is the lowest found in ωB97X-D3(BJ), and the other methods start from it. Open shells are unrestricted, and so is a singlet where that was found to lower it. The main method is ωB97M-V, whose VV10 term is added after convergence, and B2GP-PLYP is a double hybrid. Each species has the spin that is lowest in ωB97M-V, unless all three other functionals put another lower. PBE0, and r²SCAN more so, tend to spread a hole or an extra electron too widely, which makes such ions too stable. An anion counts only if it holds its electron, in ωB97M-V and at its own structure, since the energy of one that doesn't depends on the basis.", "CCSD(T)": "On BHandHLYP's determinant of the same state, in x2c-QZVPPall with diffuse s to f functions (on H, x2c-TZVPPall with diffuse s and p). The empty orbitals are cut to the natural ones with fillings over about 10⁻⁴, and MP2 adds the rest. The valence is correlated, with the outer core of groups 1 to 12 and the filled d shell of groups 13 and 14. It isn't extrapolated to a complete basis.", "shared_terms": "Every method's value includes the same spin–orbit shift, from two-component X2C with Boettger's screening, in a split-valence basis, with 30% exact and 70% non-collinear Slater exchange, whose spin part is scaled where a transition metal's spin would otherwise change. In tests that scaling itself lowered a state by up to 0.14 eV (2% of an ionisation energy), and which states had it isn't recorded. The shift can also miss much of a degenerate level's lowering, which matters most in small radicals of heavy metals. Adiabatic values and thresholds are for 0 K, with the same unscaled zero-point energies. Vertical ones have none. An affinity is positive where the anion lies below the neutral.", "neutrals_whose_search_was_refined_in_PBE0-D3(BJ)_in_dft": ["Si2Me6", "CH3", "SiMe3"]}, "checks_against_measurements": ["On 58 measured vertical ionisation energies of main-group molecules (all closed-shell, and mostly halides, hydrides and organics), ωB97M-V is off by a mean of 0.14 eV (1.3%), which passes the limit of 3% that was set beforehand, as do its trends. It had no case like this one, so this counts as unchecked.", "On 34 measured adiabatic ionisation energies of main-group molecules (mostly small hydrides, halides and alkyls, and none of Ga, In, Sn or Zn), ωB97M-V is off by a mean of 0.16 eV (1.6%), which passes the limit of 3% that was set beforehand, as do its trends. It had no case like this one, so this counts as unchecked.", "On 16 measured thresholds of dissociative ionisation (of halomethanes, three hydrides and three carbonyls), ωB97M-V is off by a mean of 0.25 eV (2.1%), which passes the limit of 3% that was set beforehand, as do its trends. It had no case like this one, so this counts as unchecked.", "Vertical affinities and the other thresholds have no check of their own."], "check_of_the_search": "120 of these molecules, of up to 25 atoms, were drawn at random and calculated again from other starts, with twice the search. Of 63 main-group ones, 59 kept their ionisation energies and adiabatic affinity within 0.05 eV (about 0.5% of an ionisation energy), and in 1 a value changed by over 0.2 eV or only one search found the ion. Of 57 with a transition metal, 54 kept their ionisation energies and adiabatic affinity within 0.05 eV (about 0.5% of an ionisation energy), and in none a value changed by over 0.2 eV or only one search found the ion.", "check_in_a_second_code": "Psi4 1.11 repeated ωB97M-V's single points for 56 small molecules drawn at random, from its own first guess and with no search for the electronic state. Of 99 adiabatic ionisation energies and affinities, 88 agree within 0.02 eV (about 0.2% of an ionisation energy, or 1% of an affinity), and 9 differ by over 0.1 eV. In 8 of those Psi4's total energies are the higher, as they would be if it stopped in a higher state. The median difference is 0.3 meV. ", "ionisation": {"vertical_ionisation_energy": {"eV": {"ωB97M-V": 8.66, "PBE0-D3(BJ)": 8.44, "r²SCAN-D4": 8.31, "B2GP-PLYP-D3(BJ)": 8.61, "CCSD(T)": 8.78}, "agreement": "They agree on its sign, and span 0.47 eV (5% of ωB97M-V's).", "of_which_eV": {"spin–orbit": 0.0}}, "adiabatic_ionisation_energy": {"eV": {"ωB97M-V": 7.79, "PBE0-D3(BJ)": 7.58, "r²SCAN-D4": 7.49, "B2GP-PLYP-D3(BJ)": 7.72, "CCSD(T)": 7.87}, "agreement": "They agree on its sign, and span 0.38 eV (5% of ωB97M-V's).", "of_which_eV": {"zero-point": -0.02, "spin–orbit": 0.0}}, "the_ion's_relaxation_from_the_neutral's_structure_in_ωB97M-V_eV": -0.86, "the_orbital_that_is_emptied_in_ωB97M-V": {"percent_on": {"Si 3p": 56, "C 2p": 24, "H 1s": 12}, "rms_radius_Å": 2.1, "without_that_electron_it_is_a": "doublet"}}, "attachment": {"notes": ["At the neutral's structure, Si2Me6⁻ isn't bound in these calculations, so no vertical affinity is given.", "No form of Si2Me6⁻ was found that holds its electron and lies less than 1 eV above Si2Me6, in ωB97X-D3(BJ) and without zero-point energy."]}, "breaking": {"a_threshold_is": "The least energy that an electron has to bring, for two parts at rest in their lowest forms. An ion can appear later than that, since no barrier or rate of breaking is calculated, and attachment happens only at the molecule's resonances, which aren't calculated either. A negative threshold means that the step gives out energy. To break a bond into neutrals or an ion pair, an electron usually has to excite the molecule first, which can take several eV more than the energy given. Only the breaks that are listed were calculated, and another, such as one within a ligand or the loss of H2 or HX, may need less.", "breaks": [{"parts": [{"species": "SiMe2(SiMe3)", "name": "dimethyl(trimethylsilyl)silicon", "spins": {"SiMe2(SiMe3)": "doublet", "SiMe2(SiMe3)⁺": "singlet", "SiMe2(SiMe3)⁻": "singlet"}, "in_ωB97M-V_eV": {"adiabatic ionisation energy": 5.94, "adiabatic electron affinity": 1.19}}, {"species": "CH3", "name": "methyl radical", "spins": {"CH3": "doublet", "CH3⁺": "singlet", "CH3⁻": "singlet"}, "in_ωB97M-V_eV": {"adiabatic ionisation energy": 9.74, "adiabatic electron affinity": 0.05}}], "thresholds": [{"bond dissociation energy at 0 K": "Si2Me6 → SiMe2(SiMe3) + CH3", "eV": {"ωB97M-V": 3.81, "PBE0-D3(BJ)": 3.6, "r²SCAN-D4": 3.42, "B2GP-PLYP-D3(BJ)": 3.65, "CCSD(T)": 3.74}, "agreement": "They agree on its sign, and span 0.39 eV (10% of ωB97M-V's).", "of_which_eV": {"zero-point": -0.21, "spin–orbit": 0.0}}, {"dissociative ionisation": "e⁻ + Si2Me6 → SiMe2(SiMe3)⁺ + CH3 + 2 e⁻", "eV": {"ωB97M-V": 9.74, "PBE0-D3(BJ)": 9.7, "r²SCAN-D4": 9.59, "B2GP-PLYP-D3(BJ)": 9.69, "CCSD(T)": 9.88}, "agreement": "They agree on its sign, and span 0.29 eV (3% of ωB97M-V's).", "of_which_eV": {"zero-point": -0.22, "spin–orbit": 0.0}, "dissociation_energy_of_Si2Me6⁺_into_these_in_ωB97M-V_eV": 1.96}, {"dissociative ionisation": "e⁻ + Si2Me6 → SiMe2(SiMe3) + CH3⁺ + 2 e⁻", "eV": {"ωB97M-V": 13.55, "PBE0-D3(BJ)": 13.59, "r²SCAN-D4": 13.57, "B2GP-PLYP-D3(BJ)": 13.43, "CCSD(T)": 13.55}, "agreement": "They agree on its sign, and span 0.16 eV (1% of ωB97M-V's).", "of_which_eV": {"zero-point": -0.17, "spin–orbit": 0.0}, "dissociation_energy_of_Si2Me6⁺_into_these_in_ωB97M-V_eV": 5.76}, {"dissociative attachment": "e⁻ + Si2Me6 → SiMe2(SiMe3)⁻ + CH3", "eV": {"ωB97M-V": 2.62, "PBE0-D3(BJ)": 2.62, "r²SCAN-D4": 2.46, "B2GP-PLYP-D3(BJ)": 2.61, "CCSD(T)": 2.55}, "agreement": "They agree on its sign, and span 0.16 eV (6% of ωB97M-V's).", "of_which_eV": {"zero-point": -0.27, "spin–orbit": 0.0}}, {"dissociative attachment": "e⁻ + Si2Me6 → SiMe2(SiMe3) + CH3⁻", "eV": {"ωB97M-V": 3.76, "PBE0-D3(BJ)": 3.67, "r²SCAN-D4": 3.55, "B2GP-PLYP-D3(BJ)": 3.7, "CCSD(T)": 3.69}, "agreement": "They agree on its sign, and span 0.21 eV (6% of ωB97M-V's).", "of_which_eV": {"zero-point": -0.24, "spin–orbit": 0.0}}, {"ion pair": "e⁻ + Si2Me6 → SiMe2(SiMe3)⁺ + CH3⁻ + e⁻", "eV": {"ωB97M-V": 9.69, "PBE0-D3(BJ)": 9.77, "r²SCAN-D4": 9.72, "B2GP-PLYP-D3(BJ)": 9.74, "CCSD(T)": 9.82}, "agreement": "They agree on its sign, and span 0.13 eV (1% of ωB97M-V's).", "of_which_eV": {"zero-point": -0.25, "spin–orbit": 0.0}}]}, {"parts": [{"species": "SiMe3", "name": "trimethylsilyl radical", "spins": {"SiMe3": "doublet", "SiMe3⁺": "singlet", "SiMe3⁻": "singlet"}, "in_ωB97M-V_eV": {"adiabatic ionisation energy": 6.05, "adiabatic electron affinity": 0.92}}], "thresholds": [{"bond dissociation energy at 0 K": "Si2Me6 → SiMe3 + SiMe3", "eV": {"ωB97M-V": 3.49, "PBE0-D3(BJ)": 3.29, "r²SCAN-D4": 3.13, "B2GP-PLYP-D3(BJ)": 3.38, "CCSD(T)": 3.44}, "agreement": "They agree on its sign, and span 0.36 eV (10% of ωB97M-V's).", "of_which_eV": {"zero-point": -0.08, "spin–orbit": 0.0}}, {"dissociative ionisation": "e⁻ + Si2Me6 → SiMe3⁺ + SiMe3 + 2 e⁻", "eV": {"ωB97M-V": 9.54, "PBE0-D3(BJ)": 9.52, "r²SCAN-D4": 9.42, "B2GP-PLYP-D3(BJ)": 9.54, "CCSD(T)": 9.7}, "agreement": "They agree on its sign, and span 0.28 eV (3% of ωB97M-V's).", "of_which_eV": {"zero-point": -0.1, "spin–orbit": 0.0}, "dissociation_energy_of_Si2Me6⁺_into_these_in_ωB97M-V_eV": 1.75}, {"dissociative attachment": "e⁻ + Si2Me6 → SiMe3⁻ + SiMe3", "eV": {"ωB97M-V": 2.57, "PBE0-D3(BJ)": 2.57, "r²SCAN-D4": 2.45, "B2GP-PLYP-D3(BJ)": 2.61, "CCSD(T)": 2.53}, "agreement": "They agree on its sign, and span 0.16 eV (6% of ωB97M-V's).", "of_which_eV": {"zero-point": -0.14, "spin–orbit": 0.0}}, {"ion pair": "e⁻ + Si2Me6 → SiMe3⁺ + SiMe3⁻ + e⁻", "eV": {"ωB97M-V": 8.62, "PBE0-D3(BJ)": 8.81, "r²SCAN-D4": 8.74, "B2GP-PLYP-D3(BJ)": 8.77, "CCSD(T)": 8.79}, "agreement": "They agree on its sign, and span 0.19 eV (2% of ωB97M-V's).", "of_which_eV": {"zero-point": -0.16, "spin–orbit": 0.0}}]}], "notes": ["In ωB97M-V the lowest dissociative ionisation here is e⁻ + Si2Me6 → SiMe3⁺ + SiMe3 + 2 e⁻, at 9.54 eV. It's the lowest in the other methods too.", "In ωB97M-V the lowest dissociative attachment here is e⁻ + Si2Me6 → SiMe3⁻ + SiMe3, at 2.57 eV. It's the lowest in the other methods too."]}, "structures": [{"species": "Si2Me6", "spin": "singlet", "in_ωB97X-D3(BJ)": {"parts": [{"part": "Si", "count": 1, "Hirshfeld_charge_e": 0.28}, {"part": "Me", "count": 3, "distances_Å": {"Si–C": 1.881}, "Hirshfeld_charge_e": -0.09}, {"part": "SiMe3", "count": 1, "distances_Å": {"Si–Si": 2.331}, "Hirshfeld_charge_e": 0.0}], "angles_degrees": {"C–Si–C": [109], "C–Si–Si": [110]}, "zero_point_energy_eV": 6.084, "atoms_Å": "Si 0.000 0.000 0.000; C -1.525 0.366 -1.039; H -2.372 -0.274 -0.742; H -1.327 0.189 -2.109; H -1.842 1.415 -0.924; C 1.408 1.112 -0.565; H 1.642 0.945 -1.629; H 2.325 0.919 0.016; H 1.150 2.176 -0.439; C 0.498 -1.797 -0.252; H 1.395 -2.047 0.335; H -0.309 -2.480 0.059; H 0.721 -2.000 -1.313; C -1.861 -0.733 2.821; Si -0.461 0.387 2.252; C 1.068 0.034 3.288; C -0.971 2.181 2.501; H -2.779 -0.548 2.241; H -2.095 -0.564 3.885; H -1.595 -1.795 2.699; H 1.393 -1.013 3.174; H 0.870 0.211 4.359; H 1.909 0.680 2.990; H -1.193 2.385 3.561; H -1.872 2.423 1.915; H -0.170 2.869 2.186"}}, {"species": "Si2Me6⁺", "spin": "doublet", "⟨S²⟩_in_ωB97M-V": 0.75, "starts_relaxed": {"by the learned potential": 24, "by DFT": 2}, "in_ωB97X-D3(BJ)": {"parts": [{"part": "Si", "count": 1, "Hirshfeld_charge_e": 0.43, "Hirshfeld_spin": 0.33}, {"part": "Me", "count": 3, "distances_Å": {"Si–C": 1.849}, "Hirshfeld_charge_e": 0.02, "Hirshfeld_spin": 0.06}, {"part": "SiMe3", "count": 1, "distances_Å": {"Si–Si": 2.601}, "Hirshfeld_charge_e": 0.5, "Hirshfeld_spin": 0.5}], "angles_degrees": {"C–Si–C": [116], "C–Si–Si": [101, 102]}, "zero_point_energy_eV": 6.065, "atoms_Å": "Si 0.000 0.000 0.000; C -1.069 -0.189 1.497; H -0.515 0.222 2.361; H -2.010 0.374 1.412; H -1.293 -1.243 1.714; C 0.329 1.734 -0.552; H 1.066 2.175 0.143; H -0.577 2.356 -0.520; H 0.764 1.776 -1.562; C 1.415 -1.182 -0.143; H 1.953 -1.070 -1.095; H 1.098 -2.229 -0.025; H 2.124 -0.958 0.674; C -2.189 -2.443 -1.164; Si -1.586 -0.848 -1.880; C -0.421 -0.987 -3.309; C -2.823 0.524 -1.968; H -2.806 -2.286 -0.268; H -1.366 -3.131 -0.924; H -2.821 -2.936 -1.925; H 0.338 -1.766 -3.148; H -1.011 -1.271 -4.199; H 0.078 -0.033 -3.536; H -3.320 0.700 -1.003; H -2.374 1.463 -2.323; H -3.603 0.228 -2.692"}}], "run_times": ["ωB97X-D3(BJ) relaxations of a neutral species, with its vibrations, and its single points in four functionals and with spin–orbit coupling, and its ions at that structure, its Hartree–Fock orbitals and its dipole in small fields, in PySCF, 2 runs (22 to 26 atoms): 1,088 to 1,339 s each on 8 vCPUs (AMD EPYC).", "CCSD(T) in a quadruple-zeta basis, in PySCF, 3 runs (26 atoms): 1,108 to 9,338 s each on 32 vCPUs (AMD EPYC, Intel Xeon).", "search over the ions' shapes, conformers and spins, with the learned potential OrbMol-v2, 4 runs (4 to 26 atoms): 24 to 119 s each on 4 vCPUs (AMD EPYC).", "ωB97X-D3(BJ) relaxations of a cation, with its vibrations, and its single points in four functionals and with spin–orbit coupling, in PySCF, 2 runs (22 to 26 atoms): 441 to 1,281 s each on 8 vCPUs (AMD EPYC, Intel Xeon).", "ωB97X-D3(BJ) relaxations of an anion, in PySCF (26 atoms): 451 s on 8 vCPUs (AMD EPYC).", "search over shapes, conformers and spins, with the learned potential OrbMol-v2 (22 atoms): 58 s on 4 vCPUs (AMD EPYC).", "CCSD(T) in a quadruple-zeta basis, in PySCF, 6 runs (22 atoms): 544 to 5,176 s each on 16 vCPUs (AMD EPYC, Intel Xeon).", "ωB97X-D3(BJ) relaxations of an anion, with its vibrations, and its single points in four functionals and with spin–orbit coupling, in PySCF (22 atoms): 658 s on 8 vCPUs (AMD EPYC).", "ωB97X-D3(BJ) relaxations of a neutral species, with its vibrations, and its single points in four functionals and with spin–orbit coupling, and its ions at that structure, its Hartree–Fock orbitals and its dipole in small fields, in PySCF, 2 runs (4 to 13 atoms): 35 to 498 s each on 4 vCPUs (AMD EPYC).", "CCSD(T) in a quadruple-zeta basis, in PySCF, 3 runs (4 atoms): 9 to 14 s each on 4 vCPUs (AMD EPYC).", "ωB97X-D3(BJ) relaxations of a cation, with its vibrations, and its single points in four functionals and with spin–orbit coupling, in PySCF, 2 runs (4 to 13 atoms): 17 to 216 s each on 4 vCPUs (AMD EPYC).", "ωB97X-D3(BJ) relaxations of an anion, with its vibrations, and its single points in four functionals and with spin–orbit coupling, in PySCF, 2 runs (4 to 13 atoms): 29 to 260 s each on 4 vCPUs (AMD EPYC).", "CCSD(T) in a quadruple-zeta basis, in PySCF, 3 runs (13 atoms): 74 to 508 s each on 8 vCPUs (AMD EPYC)."]}